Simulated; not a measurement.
{"formula": "Co2Ti3W(PO4)6", "space_group": "R3", "property": "electric field gradients and quadrupole couplings", "method": {"name": "r²SCAN+U (U = 2.3 eV on Co, 1.4 eV on Ti and 3 eV on W)", "program": "dft", "known_error": "In our tests on 74 crystals, none a known magnet or with a U, 83 quadrupole couplings lay typically 10% from the measured ones, but small ones can be far off, and in four salts with nearly degenerate d orbitals Fe's Mössbauer splittings were mostly 1.6 to 3 times too large."}, "notes": ["The gradients are for atoms at rest. Vzz is the tensor's principal value of largest size. A coupling is the size of eQVzz/h, for the isotope's tabulated quadrupole moment Q (Stone, IAEA, INDC(NDS)-0833, 2021). A site's number counts its element's sites in the structure's order.", "Spin–orbit coupling is left out, which can move the gradients at and beside W. In our tests it moved some heavy elements' by next to nothing, and Bi's in Bi₂Se₃ by over half.", "We haven't compared a gradient at W with measurement, so the known error doesn't cover it.", "The gradients are those of the magnetic state, whose order, uneven filling of the orbitals or slight distortion can give a site a gradient or an asymmetry that the structure's symmetry forbids. Where it makes a site's atoms differ, the largest is given. An NQR line leaves out the hyperfine field of that order, which would split it.", "The remaining notes are on the crystal's structure and ground state.", "The gap in r²SCAN+U may be too narrow, but a U on Mo or W can also open a gap in a crystal that is really a metal.", "The magnetic orders were compared without spin–orbit coupling, which is strong on W, and can change which is lowest.", "r²SCAN+U can choose the wrong magnetic order, or give one to a crystal that really has none."], "caution": "Some of these results are doubtful; see the notes after them.", "values": {"sites": {"Co1": {"Vzz_1e21_V_per_m2": 7.39, "asymmetry": 0.01, "Vzz_axis": "along c", "isotope": "59Co", "quadrupole_coupling_size_MHz": 75.0, "highest_NQR_line_MHz": 16.1}, "Co2": {"Vzz_1e21_V_per_m2": -7.38, "asymmetry": 0.85, "Vzz_axis": "at 57° to its shortest bond (to O)", "isotope": "59Co", "quadrupole_coupling_size_MHz": 75.0, "highest_NQR_line_MHz": 14.8}, "Ti1": {"Vzz_1e21_V_per_m2": -7.49, "asymmetry": 0.01, "isotope": "49Ti", "quadrupole_coupling_size_MHz": 44.7, "highest_NQR_line_MHz": 9.58}, "Ti2": {"Vzz_1e21_V_per_m2": -0.26, "asymmetry": 0.75, "isotope": "49Ti", "quadrupole_coupling_size_MHz": 1.56, "highest_NQR_line_MHz": 0.314}, "Ti3": {"Vzz_1e21_V_per_m2": -0.26, "asymmetry": 0.77, "isotope": "49Ti", "quadrupole_coupling_size_MHz": 1.58, "highest_NQR_line_MHz": 0.317}, "W": {"Vzz_1e21_V_per_m2": 7.55, "asymmetry": 0.09}, "P1": {"Vzz_1e21_V_per_m2": -1.97, "asymmetry": 0.52}, "P2": {"Vzz_1e21_V_per_m2": -2.34, "asymmetry": 0.58}, "O1": {"Vzz_1e21_V_per_m2": 9.66, "asymmetry": 0.05, "isotope": "17O", "quadrupole_coupling_size_MHz": 5.98, "highest_NQR_line_MHz": 1.79}, "O2": {"Vzz_1e21_V_per_m2": 9.66, "asymmetry": 0.66, "isotope": "17O", "quadrupole_coupling_size_MHz": 5.98, "highest_NQR_line_MHz": 1.67}, "O3": {"Vzz_1e21_V_per_m2": 10.3, "asymmetry": 0.64, "isotope": "17O", "quadrupole_coupling_size_MHz": 6.35, "highest_NQR_line_MHz": 1.78}, "O4": {"Vzz_1e21_V_per_m2": 10.5, "asymmetry": 0.19, "isotope": "17O", "quadrupole_coupling_size_MHz": 6.48, "highest_NQR_line_MHz": 1.93}, "O5": {"Vzz_1e21_V_per_m2": 9.51, "asymmetry": 0.01, "isotope": "17O", "quadrupole_coupling_size_MHz": 5.89, "highest_NQR_line_MHz": 1.77}, "O6": {"Vzz_1e21_V_per_m2": 9.84, "asymmetry": 0.04, "isotope": "17O", "quadrupole_coupling_size_MHz": 6.09, "highest_NQR_line_MHz": 1.83}, "O7": {"Vzz_1e21_V_per_m2": 9.82, "asymmetry": 0.52, "isotope": "17O", "quadrupole_coupling_size_MHz": 6.08, "highest_NQR_line_MHz": 1.74}, "O8": {"Vzz_1e21_V_per_m2": 9.51, "asymmetry": 0.7, "isotope": "17O", "quadrupole_coupling_size_MHz": 5.89, "highest_NQR_line_MHz": 1.64}}}, "structure": {"cell": {"a": 8.657, "c": 20.544}, "sites": [["Co", "3a", 0, 0, -0.0015], ["Co", "3a", 0, 0, 0.4948], ["Ti", "3a", 0, 0, 0.1358], ["Ti", "3a", 0, 0, 0.3493], ["Ti", "3a", 0, 0, 0.6419], ["W", "3a", 0, 0, 0.8594], ["P", "9b", 0.0086, 0.2973, 0.2446], ["P", "9b", 0.0391, 0.6711, 0.4135], ["O", "9b", 0.0275, 0.198, 0.3033], ["O", "9b", 0.0094, 0.8338, 0.4164], ["O", "9b", 0.021, 0.1964, 0.9257], ["O", "9b", 0.1308, 0.6752, 0.476], ["O", "9b", 0.1329, 0.4652, 0.849], ["O", "9b", 0.1541, 0.6803, 0.3545], ["O", "9b", 0.1641, 0.6875, 0.7365], ["O", "9b", 0.173, 0.4877, 0.2393]], "relaxed_in": "r²SCAN+U (U = 2.3 eV on Co, 1.4 eV on Ti and 3 eV on W)", "starting_structure": "a calculated one from the Materials Project"}, "ground_state": {"method": "r²SCAN+U", "program": "dft", "energy_above_hull_meV_per_atom": 25, "magnetic_order": "ferrimagnetic", "kind_of_order_is_decided_in_this_method": false}, "notes_on_the_results": {"notes": ["By Löwdin's projections, Co1's d orbitals hold 7.29 electrons, and dxy + dx²−y² − (dxz + dyz)/2 − dz² is +0.31, with z along the axis of Vzz; Co2's d orbitals hold 7.17 electrons, and dxy + dx²−y² − (dxz + dyz)/2 − dz² is −0.20, with z along the axis of Vzz. These counts move charge from anions to cations, so they compare only between sites with like neighbours, and to about 0.03 electron. A positive imbalance makes Vzz more positive, but uneven p orbitals, which aren't counted, often outweigh it.", "Where the asymmetry is near 1, Vzz's sign and axis say little.", "The remaining notes are on the crystal's structure and ground state.", "The lowest calculated mixture of competing phases rests on the fitted energy of Co, with which that metal's compounds are usually off by 0.1 eV for each of its atoms, and seldom by over 0.3. Alloys and other metal-rich compounds of Co are left out in r²SCAN+U, and one of them might lower the mixture.", "The magnetic order is undecided, since the lowest states are too close to rank with confidence.", "The electrons with a U may settle in several states, and this is the lowest that a search found in this cell."]}, "run_times": {"this_property": ["r²SCAN+U single point with electric field gradients (36 atoms, 144 k-points, spin-polarised): 4.7 min on 16 vCPUs (AMD EPYC).", "r²SCAN+U single point (36 atoms, 144 k-points, spin-polarised): 5.5 min on 16 vCPUs (AMD EPYC).", "Together these used 2.7 vCPU-hours."]}}